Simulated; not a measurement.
{"material": "amorphous SiO₂/largely crystalline HfO₂ with an oxide layer of 75% Ag and 25% Be", "family": "dipole layers between amorphous silica and largely crystalline hafnia", "design": {"dopant": "Be", "codopant": "Ag", "share": 75}, "added_cations_1e14_per_cm2": {"Ag": 5.44, "Be": 1.81}, "method": "Learned potentials made this structure. NEP89 quenched the two films, and PET-MAD relaxed them, and then, with every mass set to 25 u, melted the middle of the stack at 5000 K, held it at 3200 K for 4.5 ps, cooled it to 1400 K in 9 ps and then to 100 K, and relaxed it. r²SCAN at 500 eV (PAW, Γ point, dipole correction) then relaxed it for up to 12 steps, towards 0.12 eV/Å. Atoms tagged 0 stayed where the potentials put them, and those tagged 2 moved as one body. The undoped stacks' and crystalline oxides' values were calculated beforehand in the DFT code, with the same PAW files. A threshold shift is the vacuum step of a blank, which is the same stack with a layer of HfO₂, less this stack's.", "check_against_measurements": "This method missed its check: for six elements, differences between mean shifts were 0.32 V off, where 0.25 was allowed and predicting no change gives 0.44. That supports a large change's direction, and not its size. The other quantities are unchecked. No measured shift was compared for Ag. No measured shift was compared for Be.", "limits": "There is no silicon channel, gate metal or fixed charge, and the layer was put at the interface by hand. The potentials have no explicit long-range electrostatics. PET-MAD's energies favour large dipoles more than r²SCAN's do, so it probably exaggerates differences between layers. The slab's free faces can set its gap. The melt's height is fixed by an assumed volume for each oxide, which the added thickness mostly repeats.", "note": "This is one small glass. Its step scatters from glass to glass by 0.6 to 1.2 V, depending on the layer, so only the mean of many is a prediction. A state's shares are as the DFT code divides it among the atoms, and another division would give other shares.", "zero_of_the_shifts": "The blank only adds HfO₂ to HfO₂, which should shift nothing, yet its vacuum step lies 0.26 ± 0.05 V from that of the stack with no layer, for an unknown cause. So the zero of these shifts is unsure by about that much, and those from the blank were mostly more negative than the measured ones.", "threshold_shift_of_all_cells_V": {"mean": -0.872, "standard_error": 0.078, "cells": 122, "mean_from_the_stack_with_no_layer": -0.612}, "r2SCAN": {"vacuum_step_hafnia_less_silica_eV": -0.016, "slab_gap_eV": 1.885, "highest_filled_state_shares": {"Si": 0.01, "O": 0.4, "Hf": 0.03, "Ag": 0.55, "Be": 0.01}, "lowest_empty_state_shares": {"Si": 0.03, "O": 0.39, "Hf": 0.04, "Ag": 0.54, "Be": 0.01}, "threshold_shift_V": -2.067, "largest_force_left_eV_per_angstrom": 0.527, "dopants": {"Ag": {"effective_coordination_number": 3.97, "oxygen_bond_angstrom": 2.435, "share_of_its_oxygens_on_Si": 0.59, "share_of_its_oxygens_on_Hf": 0.55}, "Be": {"effective_coordination_number": 2.94, "oxygen_bond_angstrom": 1.535, "share_of_its_oxygens_on_Si": 0.5, "share_of_its_oxygens_on_Hf": 0.5}}, "Si_O_Si_bridges": 45, "oxygens_on_one_Si": 7, "O_O_bonds": 0}, "structure_from_the_learned_potentials": {"cell_angstrom": [10.5, 10.5, 28.0], "elements": "Si Si Si O O Si O Si O O O O O Si O Si O Si O O O Si O O Si O O O O O Si Si Si O Si Si O Si O O O O Si O Si O O O O O Si Si O O O Si Si O O O Si O O Si O O O O O O O O Hf O O O Hf O O O O O O O O O O O Hf Hf O O O O Hf O Hf Hf Hf Hf Hf O O O O Hf O Hf O Hf Hf O O O O Hf O O Hf O Hf Hf Hf O O Hf Hf O Hf Hf O O O O Hf O O O O O O O O O Ag Ag O Ag Be O Be O Ag Ag O Ag O", "tags": "1000001001111010101000100000111111001100000110100011111111101111011010001222122122122221111112211121212112121222112111222112211122122121112212211111111111111", "positions_angstrom": [[4.298, 5.433, 11.852], [4.351, 6.326, 8.805], [2.448, 8.462, 7.956], [2.838, 4.144, 6.116], [7.627, 9.33, 5.258], [5.653, 1.527, 7.705], [5.245, 0.694, 8.988], [7.677, 0.293, 5.952], [6.146, 0.677, 6.386], [0.198, 4.808, 12.693], [0.612, 7.308, 12.762], [3.986, 6.188, 10.361], [2.757, 5.853, 12.362], [7.079, 5.138, 6.058], [8.313, 7.027, 12.457], [1.261, 4.443, 6.366], [1.591, 3.258, 10.283], [0.442, 7.311, 6.306], [4.548, 9.644, 10.904], [1.574, 8.473, 6.572], [0.241, 3.421, 5.564], [9.214, 2.897, 5.881], [7.978, 4.623, 12.014], [8.537, 1.519, 5.222], [8.112, 7.9, 5.888], [5.745, 7.101, 8.646], [7.882, 7.853, 7.509], [10.353, 6.924, 7.757], [9.757, 4.265, 10.191], [8.337, 0.355, 11.72], [0.304, 7.283, 9.343], [9.698, 7.834, 12.176], [7.361, 6.055, 11.552], [1.047, 5.981, 9.96], [7.291, 6.694, 8.498], [4.309, 4.074, 6.794], [6.481, 9.547, 12.954], [8.0, 10.122, 13.099], [3.362, 9.729, 8.304], [4.557, 2.524, 7.107], [8.149, 4.062, 5.497], [8.451, 0.153, 7.37], [8.473, 1.536, 8.239], [9.861, 7.932, 10.541], [3.971, 10.485, 9.612], [7.405, 5.312, 7.65], [1.432, 8.442, 9.229], [3.285, 7.091, 7.87], [7.002, 2.208, 8.308], [9.685, 7.836, 5.454], [5.016, 10.194, 12.438], [9.509, 4.122, 11.797], [7.755, 6.406, 10.014], [4.587, 3.883, 11.786], [9.486, 2.568, 12.17], [9.54, 1.281, 11.194], [1.905, 1.863, 11.08], [9.181, 1.391, 9.646], [0.607, 0.874, 11.26], [4.376, 4.826, 8.229], [1.358, 5.883, 13.197], [5.826, 6.204, 12.014], [2.646, 2.215, 12.451], [0.751, 4.419, 9.56], [0.984, 4.418, 7.985], [2.889, 1.041, 10.108], [3.872, 9.496, 13.354], [9.368, 2.627, 7.479], [8.285, 0.372, 14.498], [7.318, 6.586, 5.324], [1.026, 5.926, 5.728], [5.529, 4.662, 5.869], [1.201, 0.886, 18.482], [3.631, 6.243, 20.956], [6.118, 0.997, 22.715], [3.631, 9.743, 20.957], [1.065, 4.666, 17.501], [6.16, 6.244, 20.758], [0.913, 6.239, 20.779], [4.023, 0.989, 18.942], [6.117, 4.495, 22.712], [3.318, 0.99, 22.776], [2.067, 6.51, 17.475], [8.558, 7.991, 22.778], [0.872, 4.49, 22.735], [6.118, 8.0, 22.708], [8.887, 2.736, 20.964], [0.249, 1.148, 16.675], [4.264, 9.73, 17.91], [2.764, 9.757, 15.002], [4.64, 7.992, 19.023], [3.165, 4.305, 16.806], [0.314, 3.671, 16.025], [6.16, 9.75, 20.754], [2.17, 6.241, 22.358], [9.34, 9.108, 13.155], [0.731, 8.007, 17.471], [8.954, 6.184, 18.702], [10.005, 0.988, 21.258], [10.132, 10.264, 15.336], [7.411, 9.742, 22.343], [3.68, 8.211, 16.04], [0.914, 9.742, 20.778], [9.293, 9.358, 16.992], [4.686, 4.582, 19.135], [2.169, 2.739, 22.358], [7.386, 4.917, 18.612], [10.002, 4.488, 21.261], [0.951, 8.719, 15.589], [7.41, 6.241, 22.345], [2.169, 9.741, 22.359], [8.887, 9.739, 20.962], [7.433, 7.606, 18.636], [5.46, 6.222, 16.672], [6.162, 2.74, 20.756], [3.906, 3.0, 18.244], [1.227, 0.377, 14.313], [8.509, 2.643, 16.969], [7.41, 2.738, 22.344], [3.318, 7.991, 22.775], [4.749, 4.493, 21.239], [3.519, 6.132, 15.85], [5.786, 6.349, 18.611], [0.915, 2.735, 20.776], [3.633, 2.742, 20.96], [8.133, 9.65, 18.652], [7.351, 2.794, 18.485], [6.258, 9.74, 17.488], [4.748, 7.994, 21.237], [4.75, 0.993, 21.238], [1.865, 2.79, 18.297], [0.874, 7.992, 22.736], [8.556, 4.488, 22.776], [5.695, 2.688, 17.313], [10.003, 7.991, 21.26], [10.184, 4.574, 19.07], [9.941, 0.688, 19.165], [10.061, 6.291, 17.08], [0.874, 0.992, 22.735], [8.56, 0.987, 22.777], [7.41, 0.938, 19.023], [8.888, 6.24, 20.966], [3.317, 4.492, 22.773], [3.758, 0.386, 16.233], [1.497, 2.751, 14.367], [6.597, 0.982, 15.954], [1.763, 5.888, 14.733], [6.67, 5.914, 14.505], [9.94, 2.534, 16.538], [4.527, 5.38, 14.214], [4.195, 2.501, 12.272], [2.014, 9.584, 18.035], [2.701, 8.182, 11.51], [6.137, 8.365, 15.724], [9.949, 8.017, 19.134], [5.277, 3.586, 15.286], [5.118, 1.279, 12.489]]}, "structure_after_r2SCAN": {"cell_angstrom": [10.5, 10.5, 28.0], "elements": "Si Si Si O O Si O Si O O O O O Si O Si O Si O O O Si O O Si O O O O O Si Si Si O Si Si O Si O O O O Si O Si O O O O O Si Si O O O Si Si O O O Si O O Si O O O O O O O O Hf O O O Hf O O O O O O O O O O O Hf Hf O O O O Hf O Hf Hf Hf Hf Hf O O O O Hf O Hf O Hf Hf O O O O Hf O O Hf O Hf Hf Hf O O Hf Hf O Hf Hf O O O O Hf O O O O O O O O O Ag Ag O Ag Be O Be O Ag Ag O Ag O", "tags": "1000001001111010101000100000111111001100000110100011111111101111011010001222122122122221111112211121212112121222112111222112211122122121112212211111111111111", "positions_angstrom": [[4.173, 5.488, 12.074], [4.351, 6.326, 8.805], [2.448, 8.462, 7.956], [2.838, 4.144, 6.116], [7.627, 9.33, 5.258], [5.653, 1.527, 7.705], [5.249, 0.689, 8.984], [7.677, 0.293, 5.952], [6.146, 0.677, 6.386], [-0.101, 4.711, 12.578], [0.554, 7.205, 12.598], [3.96, 6.183, 10.392], [2.436, 5.42, 12.088], [7.079, 5.138, 6.058], [8.327, 6.815, 12.405], [1.261, 4.443, 6.366], [1.52, 3.216, 10.262], [0.442, 7.311, 6.306], [4.494, 9.576, 10.789], [1.574, 8.473, 6.572], [0.241, 3.421, 5.564], [9.214, 2.897, 5.881], [7.785, 4.429, 11.818], [8.537, 1.519, 5.222], [8.112, 7.9, 5.888], [5.745, 7.101, 8.646], [7.882, 7.853, 7.509], [10.353, 6.924, 7.757], [9.65, 4.103, 10.073], [8.303, 0.144, 11.484], [0.261, 7.279, 9.332], [9.623, 7.726, 12.084], [7.319, 5.933, 11.47], [0.878, 5.934, 9.969], [7.291, 6.694, 8.498], [4.309, 4.074, 6.794], [6.37, 9.39, 12.737], [7.872, 10.009, 12.887], [3.362, 9.729, 8.304], [4.557, 2.524, 7.107], [8.149, 4.062, 5.497], [8.451, 0.153, 7.37], [8.473, 1.536, 8.239], [9.779, 7.968, 10.463], [3.958, 10.498, 9.574], [7.405, 5.312, 7.65], [1.445, 8.389, 9.238], [3.285, 7.091, 7.87], [7.002, 2.208, 8.308], [9.685, 7.836, 5.454], [4.92, 10.114, 12.297], [9.314, 3.947, 11.663], [7.791, 6.373, 9.974], [4.6, 3.898, 12.211], [9.33, 2.404, 12.081], [9.528, 1.129, 11.118], [1.868, 1.82, 11.027], [9.262, 1.321, 9.576], [0.608, 0.796, 11.208], [4.376, 4.826, 8.229], [1.143, 5.689, 12.996], [5.828, 6.169, 11.921], [2.646, 2.132, 12.385], [0.661, 4.37, 9.546], [0.984, 4.418, 7.985], [2.891, 1.075, 10.028], [3.75, 9.454, 13.2], [9.368, 2.627, 7.479], [8.08, 0.36, 14.224], [7.318, 6.586, 5.324], [1.026, 5.926, 5.728], [5.529, 4.662, 5.869], [0.932, 0.816, 18.202], [3.259, 6.032, 20.525], [5.746, 0.786, 22.284], [3.259, 9.531, 20.526], [0.811, 4.566, 17.052], [5.789, 6.032, 20.327], [0.542, 6.028, 20.348], [3.749, 0.855, 18.578], [5.745, 4.283, 22.281], [2.947, 0.778, 22.344], [1.833, 6.427, 17.147], [8.186, 7.78, 22.347], [0.501, 4.278, 22.304], [5.746, 7.788, 22.277], [8.516, 2.525, 20.532], [0.025, 1.041, 16.378], [4.01, 9.534, 17.611], [2.511, 9.769, 14.759], [4.333, 7.759, 18.611], [2.971, 4.193, 16.267], [-0.01, 3.538, 15.646], [5.788, 9.539, 20.323], [1.798, 6.029, 21.927], [9.187, 8.98, 13.062], [0.46, 7.918, 17.146], [8.682, 5.998, 18.266], [9.633, 0.777, 20.827], [9.905, 10.173, 15.053], [7.039, 9.53, 21.912], [3.445, 8.225, 15.836], [0.543, 9.53, 20.346], [9.042, 9.191, 16.616], [4.359, 4.378, 18.692], [1.798, 2.528, 21.927], [7.106, 4.728, 18.21], [9.63, 4.277, 20.83], [0.751, 8.655, 15.291], [7.039, 6.03, 21.914], [1.798, 9.529, 21.928], [8.515, 9.528, 20.53], [7.13, 7.406, 18.229], [5.186, 5.975, 16.246], [5.79, 2.528, 20.324], [3.652, 2.81, 17.727], [0.997, 0.313, 14.001], [8.254, 2.45, 16.624], [7.038, 2.526, 21.913], [2.946, 7.779, 22.344], [4.377, 4.282, 20.808], [3.239, 6.164, 15.559], [5.522, 6.126, 18.212], [0.543, 2.523, 20.345], [3.261, 2.53, 20.528], [7.823, 9.461, 18.246], [7.057, 2.604, 18.088], [5.96, 9.522, 17.063], [4.376, 7.783, 20.806], [4.378, 0.781, 20.807], [1.606, 2.716, 17.852], [0.502, 7.78, 22.304], [8.185, 4.276, 22.345], [5.458, 2.611, 16.837], [9.632, 7.779, 20.829], [9.897, 4.393, 18.599], [9.635, 0.505, 18.748], [9.832, 6.186, 16.671], [0.502, 0.781, 22.304], [8.188, 0.776, 22.346], [7.071, 0.731, 18.598], [8.516, 6.029, 20.535], [2.945, 4.281, 22.342], [3.481, 0.427, 15.958], [1.486, 2.703, 14.228], [6.169, 0.923, 15.471], [1.494, 5.726, 14.54], [6.476, 6.038, 14.386], [9.679, 2.386, 16.205], [4.159, 6.043, 13.678], [4.18, 2.442, 12.286], [1.727, 9.512, 17.7], [2.682, 7.963, 11.512], [5.777, 8.604, 15.086], [9.616, 7.844, 18.729], [4.869, 3.619, 14.664], [5.1, 1.191, 12.382]]}, "run_times": ["melt and quench of 2 cells with the learned potential PET-MAD, 64 runs (157 atoms): 2,013 to 5,368 s each on 4 vCPUs (AMD EPYC, Intel Xeon).", "r²SCAN relaxation, 124 runs (157 atoms): 107 to 749 s each on 16 vCPUs (AMD EPYC, Intel Xeon).", "HSE06 single point, 4 runs (157 atoms): 592 to 692 s each on 16 vCPUs (AMD EPYC)."]}